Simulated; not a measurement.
{"formula": "Sr2Au3Ga5", "space_group": "Ibam", "property": "pair of antisites", "of": {"defect": "Au and Ga on each other's sites", "charge": 0}, "method": {"name": "r²SCAN supercell, relaxed in a fixed cell", "program": "dft", "known_error": "It wasn't checked against measurement; in our tests larger cells changed it by up to 0.52 eV, and may change it by more where the two atoms aren't neighbours or leave their sites."}, "notes": ["Two nearby atoms of unlike elements, from among Au, Ga and Sr, were exchanged in a supercell of 60 atoms that repeats every 10.8 Å, and all atoms were relaxed in the fixed cell.", "An element's sites are numbered in the order in which the structure lists them.", "The values leave out spin–orbit coupling."], "values": {"energy_to_exchange_two_nearby_atoms_eV": 0.25}, "structure": {"cell": {"a": 10.784, "b": 12.499, "c": 6.275}, "sites": [["Sr", "8j", 0.2451, 0.3744, 0], ["Au", "4a", 0, 0, 0.25], ["Au", "8j", 0.1258, 0.6281, 0], ["Ga", "4b", 0.5, 0, 0.25], ["Ga", "8g", 0, 0.2426, 0.25], ["Ga", "8j", 0.1361, 0.1224, 0]], "relaxed_in": "r²SCAN", "starting_structure": "a calculated one from the Alexandria database"}, "ground_state": {"method": "r²SCAN", "program": "dft", "energy_above_hull_meV_per_atom": 0, "magnetic_order": "none"}, "notes_on_the_results": {"notes": ["The cheapest pair that stays exchanged is Au1–Ga3 (2.64 Å), whose exchange takes 0.25 eV.", "The mean distance to the atoms that were nearest to each site goes from 2.64 to 2.62 Å with Ga on Au1's site (1 Au and 3 Ga) and from 2.62 to 2.70 Å with Au on Ga3's site (3 Ga and 2 Au, which end at 2.59 to 2.87 Å).", "A learned potential (PET-OMat) gave DFT its first guesses, and found no other low minimum by pushing the atoms around this pair, leaving aside any in which it goes back. Also relaxed: Au2–Ga3 (2.57 Å), 0.03 eV higher; Au1–Ga2 (3.03 Å), 0.03 eV higher; Au2–Ga2 (2.63 Å), 0.06 eV higher; Au1–Ga1 (5.39 Å), 0.27 eV higher; Au2–Ga1 (2.62 Å), 0.30 eV higher; Ga2–Sr (5.64 Å) from a pushed guess, 2.76 eV higher; Ga2–Sr (5.64 Å) from its first guess, 2.85 eV higher; Ga2–Sr (5.59 Å), 2.92 eV higher; Au1–Sr (5.60 Å) from its first guess, 3.45 eV higher; Au1–Sr (5.67 Å), 3.45 eV higher; Au1–Sr (5.60 Å) from a pushed guess, 3.48 eV higher; Ga1–Sr (5.62 Å), 3.53 eV higher; and 2 more. Part of that comparison is only on the relaxation's coarser k-points. Au1–Sr (3.53 Å), Ga1–Sr (3.45 Å), Ga3–Sr (3.35 Å), Ga2–Sr (3.49 Å), Au2–Sr (3.39 Å), Ga3–Sr (3.39 Å), Au2–Sr (3.38 Å), Au2–Sr (3.42 Å) and Au2–Sr (4.00 Å) don't count, since on relaxing one of the two atoms goes back to its own site. A further pair was relaxed only with that potential, which puts Ga3–Sr (4.22 Å) higher, though it can misrank them."]}, "run_times": {"this_property": ["The learned potential PET-OMat, relaxations of a supercell with an antisite pair, 2 runs (60 atoms): 58 s (14 defect positions) and 85 s (9 defect positions) on 16 vCPUs.", "r²SCAN relaxation in a fixed cell, 26 runs (60 atoms, 16 k-points): from 44 s (4 steps) to 5.8 min (21 steps) on 16 vCPUs, summing to 60 min.", "r²SCAN single point, 8 runs: from 1.9 min (20 atoms, 405 k-points) to 10 min (60 atoms, 135 k-points) on 16 vCPUs, summing to 44 min.", "r²SCAN single point (20 atoms, 48 k-points): 27 s on 4 vCPUs (Intel Xeon).", "Together these used 28 vCPU-hours.", "Its runs, timed or not, include those on the perfect crystal."]}}